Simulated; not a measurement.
{"formula": "BaPb2IF5", "space_group": "P4/nmm", "property": "relaxed structure and formation energy", "method": {"name": "r²SCAN", "program": "dft", "known_error": "On oxides and halides in our tests, it missed measured formation enthalpies by 0.07 eV per atom and volumes by 1% on average. Its competing phases and elements may have used any of our builds. Put on one zero, their energies agreed within 0.13 meV per atom in nine of ten, but about one magnetic run in fifty ended in another state."}, "notes": ["A learned potential took the relaxation's first steps, and DFT finished it. No distortion of lower symmetry was looked for, except any that an order of spins or orbitals brings, so the crystal may be unstable against one.", "The values with spin–orbit coupling rest on a further run, with no atom moved. All the others leave it out. In our tests on four compounds of Pb, formation energies lay 0.12 eV per atom below measured enthalpies on average without the coupling, and 0.03 below with it.", "The hull is built from a list of measured and predicted phases of these elements, in the same method. Most of those were relaxed by a learned potential and then loosely by DFT, which in a few left the potential's cell as it was.", "Without spin–orbit coupling, which lowers free atoms of Tl, Pb, Bi and Po, the cohesive energy is too high.", "A label such as Pb1 counts that element's sites, in the structure's order.", "The formation energy is relative to bcc Ba, fcc Pb, solid I₂ and F₂ molecules.", "Our list of phases has no other structure of this formula, so none was compared.", "Without spin–orbit coupling, the gap in r²SCAN of a halide of Tl or Pb is typically about 10% too narrow.", "With spin–orbit coupling a gap in r²SCAN is usually too narrow, so it needn't be nearer the real one than the gap without."], "structure": {"origin_choice": 2, "cell": {"a": 6.05, "c": 10.006}, "sites": [["Ba", "2a", 0.75, 0.25, 0], ["Pb", "2c", 0.25, 0.25, 0.2629], ["Pb", "2c", 0.25, 0.25, 0.6961], ["I", "2b", 0.75, 0.25, 0.5], ["F", "2c", 0.25, 0.25, 0.0344], ["F", "8j", 0.0141, 0.0141, 0.8222]], "relaxed_in": "r²SCAN", "before_relaxation": {"source": "a calculated one from the Materials Project", "space_group": "P4/nmm", "origin_choice": 2, "cell": {"a": 6.13, "c": 10.12}, "sites": [["Ba", "2a", 0.75, 0.25, 0], ["Pb", "2c", 0.25, 0.25, 0.2644], ["Pb", "2c", 0.25, 0.25, 0.6936], ["I", "2b", 0.75, 0.25, 0.5], ["F", "2c", 0.25, 0.25, 0.0354], ["F", "8j", 0.014, 0.014, 0.8198]]}}, "values": {"formation_energy_eV_per_atom": -2.843, "energy_above_hull_meV_per_atom": 0, "cohesive_energy_eV_per_atom": 4.32, "band_gap_eV": 3.42, "gap_is_direct": false, "least_direct_gap_eV": 3.73, "density_g_per_cm3": 7.02, "volume_Å3_per_atom": 20.34, "magnetic_order": "none", "formation_energy_with_spin_orbit_eV_per_atom": -2.764, "band_gap_with_spin_orbit_eV": 2.95, "least_direct_gap_with_spin_orbit_eV": 3.11, "dimensions_of_bonding": 3, "is_polar": false, "nearest_neighbours_Å": {"Pb–F": 2.29, "Ba–F": 2.78, "Pb–I": 3.61}, "neighbours": {"Ba": "12 F (8 at 2.78 and 4 at 3.04 Å) [distorted BaF₁₂ cuboctahedron]", "Pb1": "5 F (1 at 2.29 and 4 at 2.41 Å) and 4 I at 3.84 Å", "Pb2": "4 F at 2.38 Å and 4 I at 3.61 Å [PbF₄I₄ square antiprism; 1 more F at 3.38 Å]", "I": "8 Pb (4 at 3.61 and 4 at 3.84 Å)", "F1": "1 Pb at 2.29 Å and 4 Ba at 3.04 Å", "F2": "2 Pb at 2.38 and 2.41 Å (127° apart) and 2 Ba at 2.78 Å"}, "lowest_mixture_of_other_formulas": [{"formula": "Pb3IF5", "space_group": "P4_2/mnm", "share_of_atoms": 0.5, "formation_energy_eV_per_atom": -2.272, "structure_is_by_analogy": true}, {"formula": "BaF2", "space_group": "Fm-3m", "share_of_atoms": 0.333, "formation_energy_eV_per_atom": -4.183, "structure_is_from": "the Materials Project"}, {"formula": "PbIF", "space_group": "P4/nmm", "share_of_atoms": 0.167, "formation_energy_eV_per_atom": -1.671, "structure_is_from": "the Materials Project"}], "energy_above_that_mixture_meV_per_atom": -34}, "notes_on_the_results": {"notes": ["Through its 12 F, Ba shares faces with 4 Ba and 4 Pb, edges with 4 Pb, and corners with 4 Ba. Through its 4 I and 5 F, Pb1 shares faces with 4 Ba and 5 Pb, edges with 4 Pb, and corners with 8 Pb. Through its 4 I and 4 F, Pb2 shares faces with 5 Pb, edges with 4 Ba and 4 Pb, and corners with 8 Pb.", "The relaxed crystal is itself among the listed phases, one from the Materials Project, and the Materials Project or the COD lists a sample in its space group.", "No moments survive from a start with parallel spins.", "The band gap is indirect, from M to Γ. The least direct gap lies at Γ."]}, "run_times": {"relaxation_and_ground_state": ["r²SCAN single point, 2 runs (18 atoms): 11 s (16 k-points) and 23 s (36 k-points, spin-polarised) on 4 vCPUs (AMD EPYC).", "r²SCAN relaxation (18 atoms, 36 k-points, 7 steps): 32 s on 4 vCPUs (AMD EPYC).", "r²SCAN relaxation (18 atoms, 100 k-points, 2 steps): 9 s on 16 vCPUs (AMD EPYC).", "r²SCAN single point with band energies (18 atoms, 36 k-points, bands at 43 k-points): 11 s on 16 vCPUs (AMD EPYC).", "r²SCAN single point with band energies, 5 runs (18 atoms, 36 k-points): from 16 s (bands at 12 k-points) to 18 s (bands at 13 k-points) on 4 vCPUs (AMD EPYC), summing to 85 s.", "r²SCAN+SOC single point with band energies, 2 runs (18 atoms, 16 k-points): 15 s (bands at 11 k-points) and 19 s (with a search for the band edges over many further k-points) on 16 vCPUs (AMD EPYC).", "Together these used 24 vCPU-minutes."]}}